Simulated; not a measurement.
{"formula": "Ca2Mg5Si8O22F2", "space_group": "C2/m", "property": "Seebeck coefficient against doping and temperature", "of": {"carriers": "electrons"}, "method": {"name": "Boltzmann equation at a constant relaxation time, on HSE06's bands with spin–orbit coupling, as our own script fitted them to its levels and r²SCAN's", "program": "The DFT code and BoltzTraP2 26.3.1", "known_error": "In our only tests with gaps over 1 eV in r²SCAN, on three oxides and TiCoSb, whose gaps reach 2.2 eV, it fell short of all 14 measured coefficients, typically by a third. Our checks add no k-points between the lines that a note describes, so a value can occasionally be off by several times what they show, above all where many bands cross near an edge, as in a supercell."}, "notes": ["Each mass is that of one parabolic band with as many electrons and the same conductivity or Seebeck coefficient.", "The values without an axis are for grains of all orientations side by side. In so low a symmetry the axes are the conductivity's principal ones, which are found anew at each doping and temperature.", "While one sign of carrier conducts, the coefficient depends on how the relaxation time changes with energy, and not on its length. The second set of values has scattering in proportion to the density of states, which in doped crystals missed measurements by more, nearly always falling short, and sometimes had the wrong sign.", "The highest power factor is sought among the dopings of 10¹⁷ to 10²¹ per cm³ that give the coefficient the carriers' own sign, and leave the Fermi level within 0.5 eV of the gap.", "Doping only moves the Fermi level in the static crystal's bands, which is crude at 10²¹ per cm³. Phonon drag and polarons are left out, and whether the crystal can be so doped or so heated isn't calculated.", "The remaining notes are on the crystal's structure and ground state.", "The gap in r²SCAN is typically 20 to 30% too narrow, by our tests."], "values": {"net_doping_per_cm3": [1e+18, 1e+19, 1e+20, 1e+21], "seebeck_coefficient_microvolt_per_K": {"300 K": [-397, -206, -64, null], "600 K": [-486, -291, -118, null], "900 K": [-539, -343, -160, null]}, "seebeck_coefficient_with_scattering_by_density_of_states_microvolt_per_K": {"300 K": [-353, -167, -42, null], "600 K": [-440, -247, -83, null], "900 K": [-492, -296, -118, null]}, "seebeck_coefficient_by_axis_microvolt_per_K": {"best conducting": {"300 K": [-397, -207, -65, null], "600 K": [-486, -291, -118, null], "900 K": [-540, -343, -160, null]}, "second": {"300 K": [-397, -207, -64, null], "600 K": [-486, -291, -118, null], "900 K": [-539, -343, -160, null]}, "third": {"300 K": [null, null, -64, null], "600 K": [-486, -290, -117, null], "900 K": [-539, -342, -160, null]}}, "conductivity_over_relaxation_time_1e18_per_ohm_m_s": {"300 K": [0.059, 0.59, 5.7, null], "600 K": [0.058, 0.58, 5.6, null], "900 K": [0.057, 0.57, 5.5, null]}, "conductivity_over_relaxation_time_by_axis_1e18_per_ohm_m_s": {"best conducting": {"300 K": [0.062, 0.61, 6.0, null], "600 K": [0.061, 0.6, 5.9, null], "900 K": [0.059, 0.59, 5.8, null]}, "second": {"300 K": [0.06, 0.6, 5.8, null], "600 K": [0.059, 0.59, 5.7, null], "900 K": [0.057, 0.57, 5.6, null]}, "third": {"300 K": [null, null, 5.4, null], "600 K": [0.055, 0.55, 5.3, null], "900 K": [0.054, 0.54, 5.2, null]}}, "fermi_level_above_the_conduction_band_bottom_eV": {"300 K": [-0.05, 0.02, 0.16, null], "600 K": [-0.16, -0.04, 0.15, null], "900 K": [-0.29, -0.11, 0.12, null]}, "conductivity_mass_in_electron_masses": {"300 K": [0.48, 0.48, 0.49, null], "600 K": [0.49, 0.49, 0.5, null], "900 K": [0.5, 0.5, 0.51, null]}, "seebeck_mass_in_electron_masses": {"300 K": [0.47, 0.47, 0.47, null], "600 K": [0.47, 0.47, 0.48, null], "900 K": [0.48, 0.48, 0.48, null]}, "highest_power_factor_over_relaxation_time_1e10_W_per_m_K2_s": {"300 K": 2.9, "600 K": 7.9, "900 K": 14}, "doping_at_that_power_factor_per_cm3": {"300 K": 3e+19, "600 K": 8e+19, "900 K": 1e+20}, "seebeck_coefficient_at_that_power_factor_microvolt_per_K": {"300 K": -134, "600 K": -135, "900 K": -134}, "gap_of_these_bands_eV": 7.06}, "structure": {"cell": {"a": 9.82, "b": 17.998, "c": 5.268, "beta": 104.65}, "sites": [["Ca", "4g", 0, 0.2779, 0], ["Mg", "2c", 0, 0, 0.5], ["Mg", "4g", 0, 0.0883, 0], ["Mg", "4h", 0, 0.1762, 0.5], ["Si", "8j", 0.2111, 0.3289, 0.6957], ["Si", "8j", 0.218, 0.4163, 0.2029], ["O", "4i", 0.3405, 0, 0.7926], ["O", "8j", 0.1124, 0.0848, 0.718], ["O", "8j", 0.1185, 0.1698, 0.2244], ["O", "8j", 0.1354, 0.2512, 0.7081], ["O", "8j", 0.1527, 0.3647, 0.3989], ["O", "8j", 0.1551, 0.3807, 0.9117], ["F", "4i", 0.1017, 0, 0.2121]], "relaxed_in": "r²SCAN", "starting_structure": "a measured one from the Crystallography Open Database"}, "ground_state": {"method": "r²SCAN", "program": "dft", "energy_above_hull_meV_per_atom": 0, "magnetic_order": "none"}, "notes_on_the_results": {"notes": ["The bands are r²SCAN's, corrected by a fit to HSE06's own levels at 36 k-points. Near the edges the fit misses a point that is left out of it by about 1 meV, on average.", "The bands have a gap of 7.06 eV, against a gap of 5.98 eV in r²SCAN with spin–orbit coupling.", "Within 0.3 eV of their bottom, the conduction bands have minima at Γ (one valley).", "The sums count the calculated bands' states within 1.2 eV of the band edges, with BoltzTraP2's limit on the Fermi function's argument (fd._FD_XMAX) set to 60. For the second set, our script finds the mean squared velocity at each energy in bins of 0.005 meV, on up to eight randomly shifted k-meshes.", "BoltzTraP2 interpolated the bands from 335 k-points that symmetry leaves distinct, and misses further points near the edges by about 1 meV. The crystal's lattice planes lie up to 9.0 Å apart, so each k-point near a band edge was put on a line of 12 across the zone, at right angles to those planes. As a check, the sums were repeated with lines of half as many, and with a Fourier series that is smoother from one line to the next, each time with other random shifts. That changes the given tables of Seebeck coefficients and conductivities by 4% or less, with a coefficient's size taken as at least 86 μV/K and at most 500. Any that it changes by over 5%, or doesn't give, is null, as is an axis's coefficient wherever its conductivity is. So is any mass or power factor that rests on one, or itself changes by over 10%, or whose best doping isn't settled.", "A Seebeck coefficient is also null where the Fermi level would lie over 0.5 eV beyond the gap, which wasn't calculated."]}, "run_times": {"this_property": ["r²SCAN+SOC single point with band energies, 6 runs (39 atoms, 24 k-points): from 25 s (bands at 6 k-points) to 63 s (bands at 37 k-points) on 16 vCPUs (AMD EPYC), summing to 4.8 min.", "Gaussian-process model of a hybrid's correction to the bands, 3 runs: 1 s each on 4 vCPUs (Intel Xeon), summing to 3 s.", "HSE06+SOC single point with band energies, 5 runs (39 atoms, 12 k-points, bands at 6 k-points, light settings): 99 s to 1.9 min each on 32 vCPUs (AMD EPYC), summing to 8.9 min.", "r²SCAN+SOC single point with band energies, 4 runs (39 atoms, 24 k-points, bands at 57 k-points): 79 s to 2.4 min each on 16 vCPUs (Intel Xeon), summing to 7.5 min.", "BoltzTraP2, band interpolation and Boltzmann transport, 3 runs (39 atoms, 15 bands): from 17 s (220 irreducible k-points) to 19 s (335 irreducible k-points) on 4 vCPUs (AMD EPYC), summing to 53 s.", "BoltzTraP2, band interpolation and search for valleys (39 atoms, 15 bands, 113 irreducible k-points): 3 s on 4 vCPUs (AMD EPYC).", "Together these used 8.1 vCPU-hours."]}}